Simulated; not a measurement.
{"material": "Ba₀.₅Pb₀.₅TiO₃/Sr₀.₅Pb₀.₅Sn₀.₂₅Ti₀.₇₅O₃ on Sr₀.₅Pb₀.₅Sn₀.₂₅Ti₀.₇₅O₃(001)", "family": "junctions of perovskite oxides", "design": {"substrate": "Sr0.5Pb0.5Sn0.25Ti0.75O3", "face": "001", "first": "Ba0.5Pb0.5TiO3", "second": "Sr0.5Pb0.5Sn0.25Ti0.75O3"}, "junction": "Ba₀.₅Pb₀.₅TiO₃/Sr₀.₅Pb₀.₅Sn₀.₂₅Ti₀.₇₅O₃ on Sr₀.₅Pb₀.₅Sn₀.₂₅Ti₀.₇₅O₃(001)", "structure": "perovskite", "substrate": "Sr₀.₅Pb₀.₅Sn₀.₂₅Ti₀.₇₅O₃", "face": "(001)", "method": {"program": "dft", "version": "0.2.0 for most permittivities and relaxations of superlattices", "settings": "PAW at 520 eV. Each layer is relaxed in r²SCAN as a strained bulk crystal. Its band edges are those of a dielectric-dependent hybrid, which is PBE0 with its share of exact exchange set once to the inverse of the layer's electronic permittivity in r²SCAN. r²SCAN adds the shifts from a finer k-mesh and from spin–orbit coupling. The potentials at the atoms of an r²SCAN superlattice line up the two layers, whose middles are held while the interfaces relax, and the barriers are the mean of its two interfaces'."}, "check_against_measurements": {"summary": "The barrier for holes was compared with five measured junctions (Schafranek et al., 2011; Treske et al., 2015; Baniecki et al., 2017; Kim et al., 2019; Hoffmann et al., 2026), which are too few for a verdict. Two of the five are photoemission values that their authors think 0.3 and 0.4 eV too small, and two more junctions were left out since laboratories disagree. Its mean error was 0.58 eV in a value, more than the measured values' mean size of 0.34 eV, and 0.43 eV in a change between two junctions, which beats predicting no change (0.73 eV) only through one of the five. Two barriers calculated as 1.1 eV were measured as 0.16 and 0.30 eV, and one calculated as −0.54 eV as 0.15 eV. HSE06, which hadn't been chosen beforehand, did better on the same five, with 0.37 eV in a value and 0.16 eV in a change. The barrier for electrons did worse than predicting no change, with a mean error of 1.2 eV on six junctions, whose values were derived from valence offsets and gaps, or from tunnelling fits that their authors call underestimates (Kim et al., 2017 and 2019; Cho et al., 2021). Alloys and the gaps are unchecked.", "properties": {"barrier for holes": {"bar": "missed, with too few cases, an error in a change of 0.43 eV, against a bar of 0.35 and 0.73 for predicting no change, and an error in a value of 0.58 eV, against a bar of 0.17", "least_change_taken_as_resolved": "0.75 eV"}}, "failed": {"barrier for electrons": "an error in a change of 0.83 eV, against a bar of 0.13 and 0.27 for predicting no change"}}, "warnings": "An alloy is one small ordered cell, the interfaces are undoped, and the atoms don't vibrate. Whether a layer could be grown, or would relax its strain, separate or take another structure, is untested. Each bulk layer keeps a centre of inversion, so a ferroelectric is calculated unpolarised. The superlattice's free planes can polarise. In five junctions with a titanate, barring their moves in the plane changed the r²SCAN line-up by up to 0.05 eV. Relaxed in the DFT code's r²SCAN, eleven alloys' lattice constants lay from 0.1% below to 0.8% above the interpolated ones, so an alloy's strains can be out by that much. Two B cations in equal amounts are in rock-salt order, whose gap may be far from a random alloy's. The layers share an AO plane at one interface and a BO₂ plane at the other, and the barriers are the mean of the two. Those planes leave no charge even where the cations' valences differ, so any electron gas is left out.", "definitions": "The barrier for electrons is the second layer's conduction edge less the first's, and that for holes is the first's valence edge less the second's. Of the four methods, the last is the result, and the only one that the check against measurements speaks of. The substrate only sets the lattice in the plane. Strain is positive under tension, against a lattice that in an alloy is interpolated linearly between calculated ones.", "barriers_from_the_first_layer_into_the_second_eV": {"r²SCAN": {"electrons": 0.043, "holes": -0.021}, "HSE06": {"electrons": 0.063, "holes": -0.005}, "dielectric-dependent hybrid": {"electrons": 0.128, "holes": 0.076}, "that hybrid with spin–orbit coupling": {"electrons": 0.138, "holes": 0.077}}, "calculated_alignment": "between straddling and staggered, as one barrier is under 0.1 eV", "layers": [{"material": "Ba₀.₅Pb₀.₅TiO₃", "is_an_ordered_model_of_an_alloy": true, "strains_along_the_cell_vectors_in_the_plane_percent": [-0.23, -0.23], "principal_strains_in_the_plane_percent": [-0.23, -0.23], "strain_along_the_growth_percent": 0.2, "mean_bonds_A": {"Ti–O": 1.98}, "mean_B_O_B_angles_degrees": {"in the plane": 179.4, "across the plane": 180.0}, "electronic_permittivity_r2scan": 6.74, "share_of_exact_exchange": 0.148, "orbitals_of_the_edges_r2scan": {"valence": {"O 2p": 0.747, "Pb 6s": 0.252}, "conduction": {"Ti 3d": 0.998}}, "gap_eV": {"r²SCAN": 1.838, "HSE06": 2.636, "dielectric-dependent hybrid": 2.576, "that hybrid with spin–orbit coupling": 2.541}, "structure_before_relaxing_A": {"symbols": ["O", "O", "O", "O", "O", "O", "O", "O", "O", "O", "O", "O", "Ti", "Ti", "Ti", "Ti", "Ba", "Pb", "Ba", "Pb"], "cell": [[5.593, 0.0, 0.0], [0.0, 5.593, 0.0], [0.0, 0.0, 7.940053]], "positions": [[1.258425, 1.538075, -0.198478], [4.054925, 1.258425, 0.198478], [1.538075, 4.334575, -0.198478], [4.334575, 4.054925, 0.198478], [0.279682, 0.0, 1.985013], [2.516818, 2.7965, 1.985013], [1.258425, 1.538075, 4.168505], [4.054925, 1.258425, 3.771548], [1.538075, 4.334575, 4.168505], [4.334575, 4.054925, 3.771548], [-0.279682, 0.0, 5.955039], [3.076182, 2.7965, 5.955039], [0.0, 0.0, 0.0], [2.7965, 2.7965, 0.0], [0.0, 0.0, 3.970026], [2.7965, 2.7965, 3.970026], [2.7965, 0.0, 1.985013], [0.0, 2.7965, 1.985013], [2.7965, 0.0, 5.955039], [0.0, 2.7965, 5.955039]]}, "structure_after_relaxing_A": {"symbols": ["O", "O", "O", "O", "O", "O", "O", "O", "O", "O", "O", "O", "Ti", "Ti", "Ti", "Ti", "Ba", "Pb", "Ba", "Pb"], "cell": [[5.593, 0.0, 0.0], [0.0, 5.593, 0.0], [0.0, 0.0, 7.944783]], "positions": [[1.390696, 1.405814, 7.944613], [4.202368, 1.405863, 0.000223], [1.390632, 4.187137, 7.94456], [4.202304, 4.187186, 0.00017], [0.000226, -9e-06, 1.986196], [2.79612, 2.796533, 1.986196], [1.390696, 1.405814, 3.972562], [4.202368, 1.405863, 3.972169], [1.390632, 4.187137, 3.972614], [4.202304, 4.187186, 3.972221], [5.592774, 9e-06, 5.958587], [2.79688, 2.796467, 5.958587], [0.0, 0.0, 0.0], [2.7965, 2.7965, 0.0], [0.0, 0.0, 3.972392], [2.7965, 2.7965, 3.972392], [2.7965, -8e-06, 1.986196], [4.8e-05, 2.796474, 1.986196], [2.7965, 8e-06, 5.958587], [-4.8e-05, 2.796526, 5.958587]]}}, {"material": "Sr₀.₅Pb₀.₅Sn₀.₂₅Ti₀.₇₅O₃", "is_an_ordered_model_of_an_alloy": true, "strains_along_the_cell_vectors_in_the_plane_percent": [0.0, 0.0], "principal_strains_in_the_plane_percent": [0.0, 0.0], "strain_along_the_growth_percent": 0.24, "mean_bonds_A": {"Sn–O": 2.046, "Ti–O": 1.971}, "mean_B_O_B_angles_degrees": {"in the plane": 168.8, "across the plane": 170.9}, "electronic_permittivity_r2scan": 5.93, "share_of_exact_exchange": 0.169, "orbitals_of_the_edges_r2scan": {"valence": {"O 2p": 0.73, "Pb 6s": 0.265}, "conduction": {"Ti 3d": 0.997}}, "gap_eV": {"r²SCAN": 1.86, "HSE06": 2.695, "dielectric-dependent hybrid": 2.781, "that hybrid with spin–orbit coupling": 2.756}, "structure_before_relaxing_A": {"symbols": ["O", "O", "O", "O", "O", "O", "O", "O", "O", "O", "O", "O", "Sn", "Ti", "Ti", "Ti", "Sr", "Pb", "Sr", "Pb"], "cell": [[5.593, 0.0, 0.0], [0.0, 5.593, 0.0], [0.0, 0.0, 7.91]], "positions": [[1.258425, 1.538075, -0.197742], [4.054925, 1.258425, 0.197742], [1.538075, 4.334575, -0.197742], [4.334575, 4.054925, 0.197742], [0.279661, 0.0, 1.9775], [2.516839, 2.7965, 1.9775], [1.258425, 1.538075, 4.152742], [4.054925, 1.258425, 3.757258], [1.538075, 4.334575, 4.152742], [4.334575, 4.054925, 3.757258], [-0.279661, 0.0, 5.9325], [3.076161, 2.7965, 5.9325], [0.0, 0.0, 0.0], [2.7965, 2.7965, 0.0], [0.0, 0.0, 3.955], [2.7965, 2.7965, 3.955], [2.7965, 0.0, 1.9775], [0.0, 2.7965, 1.9775], [2.7965, 0.0, 5.9325], [0.0, 2.7965, 5.9325]]}, "structure_after_relaxing_A": {"symbols": ["O", "O", "O", "O", "O", "O", "O", "O", "O", "O", "O", "O", "Sn", "Ti", "Ti", "Ti", "Sr", "Pb", "Sr", "Pb"], "cell": [[5.593, 0.0, 0.0], [0.0, 5.593, 0.0], [0.018094, -0.021927, 7.928993]], "positions": [[1.278964, 1.582812, 7.767628], [3.956468, 1.227836, 0.030069], [1.654626, 4.343237, 7.898924], [4.33213, 3.988261, 0.161365], [0.139838, 0.088482, 2.036903], [2.670127, 2.715174, 1.997277], [1.456351, 1.339484, 4.103375], [4.220687, 1.406257, 3.933771], [1.390407, 4.164816, 3.995223], [4.154743, 4.231589, 3.825619], [5.471256, -0.110409, 5.89209], [2.940967, 2.855899, 5.931716], [-0.0, -0.0, -0.0], [2.7965, 2.7965, -0.0], [0.009047, -0.010964, 3.964497], [2.805547, 2.785536, 3.964497], [2.806968, -0.017359, 2.028305], [0.027562, 2.774387, 2.040125], [2.804126, -0.004569, 5.900688], [-0.009468, 2.796686, 5.888869]]}}], "superlattice": {"thicknesses_A": {"Ba₀.₅Pb₀.₅TiO₃": 21.8, "Sr₀.₅Pb₀.₅Sn₀.₂₅Ti₀.₇₅O₃": 25.8}, "atoms_held": [1, 3, 6, 8, 11, 14, 17, 20, 23, 26, 29, 31, 34, 36, 39, 42, 45, 48, 51, 53, 56, 59, 63, 66, 70, 73, 76, 79, 82, 85, 89, 92, 95, 98, 102, 105, 108, 111, 115, 118], "structure_before_relaxing_A": {"symbols": ["O", "O", "O", "O", "O", "O", "O", "O", "O", "O", "O", "O", "O", "O", "O", "O", "O", "O", "O", "O", "O", "O", "O", "O", "O", "O", "O", "O", "O", "O", "O", "O", "O", "Ti", "Ti", "Ti", "Ti", "Ti", "Ti", "Ti", "Ti", "Ti", "Ti", "Ti", "Ba", "Ba", "Ba", "Pb", "Pb", "Pb", "Ba", "Ba", "Pb", "Pb", "Pb", "O", "O", "O", "O", "O", "O", "O", "O", "O", "O", "O", "O", "O", "O", "O", "O", "O", "O", "O", "O", "O", "O", "O", "O", "O", "O", "O", "O", "O", "O", "O", "O", "O", "O", "O", "O", "O", "O", "O", "Sn", "Sn", "Sn", "Ti", "Ti", "Ti", "Ti", "Ti", "Ti", "Ti", "Ti", "Ti", "Ti", "Sr", "Sr", "Sr", "Pb", "Pb", "Pb", "Sr", "Sr", "Sr", "Sr", "Pb", "Pb", "Pb"], "cell": [[5.593, 0.0, 0.0], [0.0, 5.593, 0.0], [0.058806, -0.071263, 47.61738]], "positions": [[1.449502, 1.334551, 47.61721], [1.390696, 1.405814, 7.944613], [1.390696, 1.405814, 15.889396], [4.202368, 1.405863, 7.945006], [4.202368, 1.405863, 15.889789], [1.449438, 4.115874, 47.617157], [1.390632, 4.187137, 7.94456], [1.390632, 4.187137, 15.889343], [4.202304, 4.187186, 7.944953], [4.202304, 4.187186, 15.889736], [5.593226, -9e-06, 1.986196], [5.593226, -9e-06, 9.930979], [5.593226, -9e-06, 17.875762], [2.79612, 2.796533, 1.986196], [2.79612, 2.796533, 9.930979], [2.79612, 2.796533, 17.875762], [1.390696, 1.405814, 3.972562], [1.390696, 1.405814, 11.917345], [1.390696, 1.405814, 19.862128], [4.202368, 1.405863, 3.972169], [4.202368, 1.405863, 11.916952], [4.202368, 1.405863, 19.861735], [1.390632, 4.187137, 3.972614], [1.390632, 4.187137, 11.917397], [1.390632, 4.187137, 19.86218], [4.202304, 4.187186, 3.972221], [4.202304, 4.187186, 11.917004], [4.202304, 4.187186, 19.861787], [5.592774, 9e-06, 5.958587], [5.592774, 9e-06, 13.90337], [2.79688, 2.796467, 5.958587], [2.79688, 2.796467, 13.90337], [2.79688, 2.796467, 21.848153], [-0.0, 0.0, -0.0], [5.593, 0.0, 7.944783], [5.593, 0.0, 15.889566], [2.7965, 2.7965, 7.944783], [2.7965, 2.7965, 15.889566], [5.593, 0.0, 3.972392], [5.593, 0.0, 11.917175], [5.593, 0.0, 19.861958], [2.7965, 2.7965, 3.972392], [2.7965, 2.7965, 11.917175], [2.7965, 2.7965, 19.861958], [2.7965, -8e-06, 1.986196], [2.7965, -8e-06, 9.930979], [2.7965, -8e-06, 17.875762], [5.593048, 2.796474, 1.986196], [5.593048, 2.796474, 9.930979], [5.593048, 2.796474, 17.875762], [2.7965, 8e-06, 5.958587], [2.7965, 8e-06, 13.90337], [5.592952, 2.796526, 5.958587], [5.592952, 2.796526, 13.90337], [5.592952, 2.796526, 21.848153], [1.265393, 1.599257, 23.669036], [1.283488, 1.57733, 31.598029], [1.301581, 1.555403, 39.527022], [3.960992, 1.222354, 23.86047], [3.979086, 1.200427, 31.789463], [3.99718, 1.1785, 39.718456], [3.956468, 1.227836, 0.030069], [1.641056, 4.359682, 23.800332], [1.65915, 4.337755, 31.729325], [1.677244, 4.315828, 39.658318], [4.336654, 3.982779, 23.991766], [4.354748, 3.960852, 31.920759], [4.372842, 3.938925, 39.849752], [4.33213, 3.988261, 0.161365], [0.144361, 0.083, 25.867304], [0.162455, 0.061073, 33.796297], [0.180549, 0.039146, 41.72529], [2.67465, 2.709692, 25.827678], [2.692744, 2.687765, 33.756671], [2.710838, 2.665838, 41.685664], [1.460874, 1.334002, 27.933776], [1.478969, 1.312075, 35.862769], [1.497063, 1.290148, 43.791762], [4.22521, 1.400775, 27.764172], [4.243305, 1.378848, 35.693165], [4.261398, 1.356921, 43.622158], [1.39493, 4.159334, 27.825624], [1.413024, 4.137407, 35.754617], [1.431118, 4.11548, 43.68361], [4.159266, 4.226107, 27.65602], [4.17736, 4.20418, 35.585013], [4.195454, 4.182253, 43.514006], [5.457686, 5.499036, 21.793498], [5.47578, 5.477109, 29.722491], [5.493874, 5.455182, 37.651484], [5.511968, 5.433255, 45.580477], [2.945491, 2.850417, 29.762117], [2.963585, 2.82849, 37.69111], [2.981679, 2.806563, 45.620103], [5.597524, -0.005482, 23.830401], [5.615618, -0.027409, 31.759394], [5.633712, -0.049336, 39.688387], [2.801024, 2.791018, 23.830401], [2.819118, 2.769091, 31.759394], [2.837212, 2.747164, 39.688387], [2.7965, 2.7965, -0.0], [5.60657, -0.016446, 27.794898], [5.624664, -0.038373, 35.723891], [5.642758, -0.0603, 43.652884], [2.81007, 2.780054, 27.794898], [2.828164, 2.758127, 35.723891], [2.846259, 2.7362, 43.652884], [2.811492, -0.022841, 25.858706], [2.829586, -0.044768, 33.787699], [2.84768, 5.526305, 41.716692], [0.032085, 2.768905, 25.870526], [0.050179, 2.746978, 33.799519], [0.068273, 2.725051, 41.728512], [2.790556, 0.011876, 21.802096], [2.80865, -0.010051, 29.731089], [2.826744, -0.031978, 37.660082], [2.844838, -0.053905, 45.589075], [5.588056, 2.791204, 29.71927], [5.60615, 2.769277, 37.648263], [5.624244, 2.74735, 45.577256]]}, "structure_after_relaxing_A": {"symbols": ["O", "O", "O", "O", "O", "O", "O", "O", "O", "O", "O", "O", "O", "O", "O", "O", "O", "O", "O", "O", "O", "O", "O", "O", "O", "O", "O", "O", "O", "O", "O", "O", "O", "Ti", "Ti", "Ti", "Ti", "Ti", "Ti", "Ti", "Ti", "Ti", "Ti", "Ti", "Ba", "Ba", "Ba", "Pb", "Pb", "Pb", "Ba", "Ba", "Pb", "Pb", "Pb", "O", "O", "O", "O", "O", "O", "O", "O", "O", "O", "O", "O", "O", "O", "O", "O", "O", "O", "O", "O", "O", "O", "O", "O", "O", "O", "O", "O", "O", "O", "O", "O", "O", "O", "O", "O", "O", "O", "O", "Sn", "Sn", "Sn", "Ti", "Ti", "Ti", "Ti", "Ti", "Ti", "Ti", "Ti", "Ti", "Ti", "Sr", "Sr", "Sr", "Pb", "Pb", "Pb", "Sr", "Sr", "Sr", "Sr", "Pb", "Pb", "Pb"], "cell": [[5.593, 0.0, 0.0], [0.0, 5.593, 0.0], [0.058806, -0.071263, 47.61738]], "positions": [[1.468198, 1.274055, 47.541287], [1.390696, 1.405814, 7.944613], [1.393271, 1.354836, 15.88091], [4.202368, 1.405863, 7.945006], [4.20847, 1.349207, 15.887395], [1.504436, 4.101036, 47.543523], [1.390632, 4.187137, 7.94456], [1.400287, 4.141248, 15.891023], [4.202304, 4.187186, 7.944953], [4.212776, 4.131343, 15.903899], [5.598254, -0.101206, 1.96102], [5.593226, -9e-06, 9.930979], [5.605017, -0.093404, 17.883996], [2.83446, 2.783244, 1.974079], [2.79612, 2.796533, 9.930979], [2.805958, 2.770099, 17.863754], [1.402372, 1.353778, 3.968601], [1.390696, 1.405814, 11.917345], [1.422629, 1.321455, 19.935315], [4.207672, 1.338991, 3.961779], [4.202368, 1.405863, 11.916952], [4.195696, 1.331648, 19.891068], [1.417715, 4.146157, 3.963575], [1.390632, 4.187137, 11.917397], [1.415238, 4.133735, 19.880611], [4.225951, 4.116548, 3.945735], [4.202304, 4.187186, 11.917004], [4.19747, 4.130945, 19.827048], [5.585316, -0.076958, 5.948481], [5.592774, 9e-06, 13.90337], [2.837615, 2.798979, 5.959442], [2.79688, 2.796467, 13.90337], [2.870605, 2.821626, 21.83528], [-0.022142, 0.13459, -0.025764], [5.593, 0.0, 7.944783], [5.587466, 0.109697, 15.87339], [2.7965, 2.7965, 7.944783], [2.777314, 2.867453, 15.914704], [5.576631, 0.125153, 3.968429], [5.593, 0.0, 11.917175], [5.584209, 0.120978, 19.853218], [2.745896, 2.869948, 3.943291], [2.7965, 2.7965, 11.917175], [2.783909, 2.87764, 19.903059], [2.775152, 0.041282, 1.955442], [2.7965, -8e-06, 9.930979], [2.788259, 0.040969, 17.886108], [5.460401, 3.014325, 1.991058], [5.593048, 2.796474, 9.930979], [5.536788, 3.008371, 17.844802], [2.784604, 0.025298, 5.957835], [2.7965, 8e-06, 13.90337], [5.516983, 2.927641, 5.964874], [5.592952, 2.796526, 13.90337], [5.55847, 2.915471, 21.772371], [1.260434, 1.607148, 23.740092], [1.283488, 1.57733, 31.598029], [1.329832, 1.531454, 39.556438], [3.951398, 1.209834, 23.833211], [3.979086, 1.200427, 31.789463], [4.000455, 1.170756, 39.720398], [4.179962, 1.311737, -0.044826], [1.644156, 4.359896, 23.834307], [1.65915, 4.337755, 31.729325], [1.681264, 4.30708, 39.652246], [4.335661, 3.981104, 23.931949], [4.354748, 3.960852, 31.920759], [4.391807, 3.92121, 39.805441], [4.231378, 4.10874, -0.017614], [0.075942, 0.099839, 25.867547], [0.162455, 0.061073, 33.796297], [0.140903, -0.149424, 41.73954], [2.671986, 2.720576, 25.826909], [2.692744, 2.687765, 33.756671], [2.805702, 2.696846, 41.693877], [1.401143, 1.355732, 27.913355], [1.478969, 1.312075, 35.862769], [1.489329, 1.257935, 43.719442], [4.167118, 1.399241, 27.786692], [4.243305, 1.378848, 35.693165], [4.22649, 1.234232, 43.639198], [1.363388, 4.184532, 27.803753], [1.413024, 4.137407, 35.754617], [1.504213, 4.107455, 43.712901], [4.11556, 4.239152, 27.696519], [4.17736, 4.20418, 35.585013], [4.264987, 4.055121, 43.614609], [5.542454, 5.439355, 21.791361], [5.487777, 5.510524, 29.724436], [5.493874, 5.455182, 37.651484], [5.60309, 5.411412, 45.628462], [2.839602, 2.849987, 29.762251], [2.963585, 2.82849, 37.69111], [2.939366, 2.69787, 45.632701], [5.603048, 0.000836, 23.828634], [5.615618, -0.027409, 31.759394], [5.632735, -0.039083, 39.695524], [2.821022, 2.789348, 23.847389], [2.819118, 2.769091, 31.759394], [2.824488, 2.749981, 39.678398], [2.744825, 2.874335, -0.059644], [5.690908, -0.031326, 27.803201], [5.624664, -0.038373, 35.723891], [5.633746, 0.060807, 43.688047], [2.944881, 2.785265, 27.805244], [2.828164, 2.758127, 35.723891], [2.790835, 2.802005, 43.637671], [2.856118, -0.02123, 25.854761], [2.829586, -0.044768, 33.787699], [2.821863, 5.569619, 41.727176], [0.175163, 2.733445, 25.845565], [0.050179, 2.746978, 33.799519], [-0.061257, 2.887043, 41.750214], [2.78057, 0.044174, 21.819614], [2.855256, -0.013912, 29.730031], [2.826744, -0.031978, 37.660082], [2.826144, 0.005409, 45.617626], [5.762016, 2.761616, 29.715402], [5.60615, 2.769277, 37.648263], [5.531881, 2.930268, 45.656614]]}}, "run_times": ["r²SCAN relaxation of a strained layer in the DFT code, 4 runs (20 atoms): 38 to 114 s each on 16 vCPUs (Intel Xeon).", "r²SCAN bands and permittivity of a strained layer in the DFT code, 2 runs (20 atoms): 138 to 155 s each on 16 vCPUs (Intel Xeon).", "r²SCAN, HSE06, dielectric-dependent hybrid and spin–orbit levels of a strained layer in the DFT code, 2 runs (20 atoms): 186 to 325 s each on 16 vCPUs (Intel Xeon).", "r²SCAN relaxation of the superlattice (120 atoms): 435 s on 16 vCPUs (Intel Xeon)."]}